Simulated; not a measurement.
{"formula": "Zr2Nb4Au3C3", "space_group": "C2/c", "property": "plasma frequency and Fermi velocity", "method": {"name": "r²SCAN", "program": "The DFT code and BoltzTraP2 26.3.1", "known_error": "In our tests on 28 metals, its plasma frequencies missed the measured ones by 13% in the median and were mostly too high, most of all in the magnets Fe and FeSn, at 1.7 and 2.6 times the measured."}, "notes": ["BoltzTraP2 interpolated the bands from 9434 irreducible k-points. The sums over the Fermi surface are at 300 K, without spin–orbit coupling. The plasma frequency is Drude's, unscreened. All electrons are taken to have one mean free path λ, which isn't calculated. Correlations that make electrons heavier are left out."], "structure": {"cell": {"a": 9.696, "b": 5.59, "c": 14.167, "beta": 103.36}, "sites": [["Zr", "8f", 0.0449, 0.0805, 0.8951], ["Nb", "8f", 0.1101, 0.41, 0.0808], ["Nb", "8f", 0.2261, 0.4199, 0.4192], ["Au", "4e", 0, 0.5148, 0.25], ["Au", "8f", 0.2008, 0.1168, 0.2516], ["C", "4c", 0.25, 0.25, 0], ["C", "8f", 0.0833, 0.2491, 0.4999]], "relaxed_in": "r²SCAN", "starting_structure": "a calculated one from the Open Quantum Materials Database"}, "values": {"plasma_frequency_eV": 2.96, "rms_fermi_velocity_1e5_m_per_s": 3.05, "resistivity_times_mean_free_path_1e-16_ohm_m2": 18.8, "lowest_plasma_frequency_eV": 2.31, "highest_plasma_frequency_eV": 3.37, "resistivity_times_mean_free_path_along_best_axis_1e-16_ohm_m2": 15.2, "resistivity_times_mean_free_path_along_worst_axis_1e-16_ohm_m2": 27.6}, "ground_state": {"method": "r²SCAN", "program": "dft", "energy_above_hull_meV_per_atom": 62, "magnetic_order": "none"}, "notes_on_the_results": {"notes": ["The plasma frequency is 3.37 eV at 2° from a, 3.08 along b and 2.31 at 2° from the normal to the ab plane, with a root mean square of 2.96. On their own k-mesh, these sums have 0.56 states per eV and atom at the Fermi level.", "The resistivity times λ is 15.2 × 10⁻¹⁶ Ω m² at 3° from a, 17.4 along b and 27.6 at 3° from the normal to the ab plane, with a harmonic mean of 18.8."]}, "run_times": {"this_property": ["r²SCAN single point with band energies, 25 runs (24 atoms, 144 k-points): from 28 s (bands at 164 k-points) to 2.5 min (bands at 858 k-points) on 16 vCPUs, summing to 43 min.", "BoltzTraP2, band interpolation and Boltzmann transport, 4 runs (24 atoms, 10 bands): from 3 s (61 irreducible k-points) to 8 s (1,214 irreducible k-points) on 4 vCPUs (AMD EPYC), summing to 19 s.", "BoltzTraP2, band interpolation and Boltzmann transport, 2 runs (24 atoms, 10 bands): 30 s (3,383 irreducible k-points) and 4.3 min (9,434 irreducible k-points) on 32 vCPUs.", "Together these used 14 vCPU-hours."]}}